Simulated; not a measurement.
{"formula": "BaLa2In2S7", "space_group": "Pbam", "property": "an insulator's quasiparticle gap, as photoemission measures it", "method": {"name": "G₀W₀, starting from the crystal as relaxed in r²SCAN", "program": "dft", "settings": {"start": "PBE"}, "as_run": ["G₀W₀ from PBE, by the DFT code, on the structure that r²SCAN relaxed in the DFT code, with the screening's full dependence on frequency and without spin–orbit coupling or phonons."], "by_quantity": ["band gap, least direct gap: G₀W₀ from PBE"], "in_general": "One step of many-body perturbation theory corrects a starting functional's band edges for screened exchange and correlation. Excitons, phonons and spin–orbit coupling, which usually lower absorption edges, are left out. Started from r²SCAN it averaged 0.1 eV above 24 simple solids' measured gaps, and started from HSE06 0.3, scattering by 0.2. From r²SCAN, shallow filled d levels left gaps too narrow, by 1.4 eV in CuCl and 0.5 in ZnO, probably partly because our basis is incomplete. The DFT code calculates the quasiparticle levels. Our own scripts extrapolate them in plane waves and k-points, interpolate the corrections onto the crystal's denser bands, and for heavy atoms may estimate spin–orbit coupling from its effect in r²SCAN.", "caveats": ["One step of GW depends on its start. From PBE it usually leaves gaps too narrow, most with shallow filled d levels, or where it more than doubles PBE's gap."]}, "notes": ["G₀W₀ from PBE, by the DFT code, on the structure that r²SCAN relaxed in the DFT code, with the screening's full dependence on frequency and without spin–orbit coupling or phonons."], "values": {"band_gap_by_G₀W₀_from_PBE_in_eV": 2.37, "least_direct_gap_by_G₀W₀_from_PBE_in_eV": 2.37, "excess_of_the_least_direct_gap_over_the_band_gap_by_G₀W₀_from_PBE_in_eV": 0}, "structure": {"cell": {"a": 11.678, "b": 12.505, "c": 4.09}, "sites": [["Ba", "2a", 0, 0, 0], ["La", "4g", 0.1195, 0.3551, 0], ["In", "4h", 0.2087, 0.6212, 0.5], ["S", "2d", 0, 0.5, 0.5], ["S", "4g", 0.1402, 0.7141, 0], ["S", "4h", 0.0861, 0.1944, 0.5], ["S", "4h", 0.2136, 0.9373, 0.5]], "relaxed_in": "r²SCAN", "starting_structure": "a calculated one from the Open Quantum Materials Database"}, "notes_on_the_results": {"notes": ["Band gap by G₀W₀: 2.37 eV, direct, at Γ.", "In PBE, G₀W₀'s two edge states lie 1.36 eV apart. With bare exact exchange in place of PBE's exchange and correlation they would lie 7.8 eV apart, so screening takes back 5.4 eV. The quasiparticles' weights Z are 0.75 at the top and 0.79 at the bottom.", "Convergence: 12 k-points, with the screening and the empty bands cut off at 100 eV, give an unconverged 2.23 eV. Extrapolating the mesh, from 4 and 12 points, changes that by +0.03 eV. Extrapolating the basis, by runs with harder PAW files and cutoffs of up to 260 eV on a coarser mesh, and by a remainder that is fitted to higher cutoffs in small cells, changes it by +0.11 eV. The numerical error is about ±0.06 eV, mostly from the basis.", "Spin–orbit coupling changes r²SCAN's gap by under 0.02 eV."], "on_the_method": {"caveats": ["The numerical error is about ±0.06 eV, mostly from the basis."], "uncertainty_of_the_calculation": {"band gap": "0.06 eV"}}}, "run_times": {"this_calculation": ["G₀W₀@PBE quasiparticle energies with their ground state, 3 runs (24 atoms): from 15 min (2 k-points, 1,456 bands, 100 eV screening cutoff) to 50 min (2 k-points, 1,575 bands, 105 eV screening cutoff) on 4 vCPUs (Intel Xeon), summing to 85 min.", "G₀W₀@PBE quasiparticle energies with their ground state, 2 runs (24 atoms): 40 min (12 k-points, 1,456 bands, 100 eV screening cutoff) and 40 min (2 k-points, 2,990 bands, 165 eV screening cutoff) on 16 vCPUs.", "G₀W₀@PBE quasiparticle energies with their ground state (24 atoms, 2 k-points, 5,802 bands, 260 eV screening cutoff): 48 min on 60 vCPUs (AMD EPYC).", "r²SCAN single point with band energies (24 atoms, 20 k-points, bands at 5 k-points): 23 s on 4 vCPUs (Intel Xeon).", "r²SCAN+SOC single point with band energies (24 atoms, 20 k-points, with a search for the band edges over many further k-points): 43 s on 16 vCPUs (AMD EPYC).", "Together these used 75 vCPU-hours."]}}